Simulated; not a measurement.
{"formula": "Nd2US5", "space_group": "Pnma", "property": "surface energy and band edges", "of": {"face": "(0 0 1)", "termination": "S, with 3 S at 0.25 Å beneath it as cut"}, "method": {"name": "r²SCAN on a slab", "program": "our DFT code", "known_error": "Magnets with a gap are untested, and on ten faces of other crystals ionisation energies were on average 0.8 eV too low in r²SCAN and 0.4 eV off in HSE06, and up to 1.7 and 1.1 too low."}, "notes": ["The slab was started in the crystal's magnetic order, and no other was tried at the face.", "Its f electrons can settle in other orbitals than the crystal's, which isn't checked directly. In our tests that moved a metal's surface energy by about 0.1 J/m², and made an oxide's far too high.", "The moments are sizes, for each element's outermost atoms, however deep those lie. Each is within a sphere whose radius is about 0.4 of its atom's shortest bond, so a change in that bond at the face changes the value by that alone.", "The cut breaks 12.4 Nd–S (2.90 to 3.09 Å) and 2.1 U–S (2.89 Å) bonds per nm², for the two new faces together.", "The slab's atoms weren't shaken in DFT, so any distortion that orders the orbitals at the face may have been missed. In our tests with a U on six faces whose ions have a choice of orbitals, shaking lowered two surface energies, by 12 and 23%.", "The band edges leave out the 4f levels of Nd, which may really lie in the gap and set the ionisation energy or the affinity.", "The slab is bare and stoichiometric. A learned potential (PET-OMat) chose its cut and starting positions, from which r²SCAN relaxed it, with its middle held. A reconstruction may have been missed.", "The remaining notes are on the crystal's structure and ground state.", "Nd is calculated as trivalent, with its 4f electrons held in the core, so their moment and levels are left out. Its PAW file is pslibrary's, regenerated with an added f projector that was set by agreement with VASP.", "A partly filled 5f shell has several states in r²SCAN, and a calculation can end in one that is up to 0.1 eV per atom above the lowest, with another gap and another ranking of the magnetic orders.", "The ground state's moments on uranium are the spins alone, without the orbital moments that spin–orbit coupling brings. The real moments on uranium, and their order, may be quite different, or they may vanish.", "r²SCAN puts the filled 5f levels of uranium too high and the empty ones too low, so the real gap may be much wider than r²SCAN's.", "The ground state's band edges weren't searched for again with spin–orbit coupling, so its gap with that may be too wide. The ground state's two gaps alone don't show whether spin–orbit coupling has inverted the bands.", "With spin–orbit coupling a gap in r²SCAN is usually too narrow, unless the bands are inverted, so it needn't be nearer the real one than the gap without.", "The ground state's values with spin–orbit coupling are our DFT code's without it, plus the changes that VASP finds in r²SCAN, since our DFT code can't add it with our PAW files that hold 4f electrons in the core.", "r²SCAN can choose the wrong magnetic order, or give one to a crystal that really has none."], "caution": "Some of these results are doubtful; see the notes after them.", "values": {"surface_energy_J_per_m2": 0.52, "ionisation_energy_eV": 5.15, "electron_affinity_eV": 4.9, "gap_at_face_eV": 0.25, "tensile_surface_stress_averaged_over_directions_N_per_m": 1.4, "outer_atoms_move_out_from_slab_middle_A": {"S": -0.06}, "moment_within_spheres_of_topmost_atoms_μB": {"U": 1.81}, "their_moment_within_spheres_in_the_crystal_μB": {"U": 1.86}}, "structure": {"cell": {"a": 11.917, "b": 8.148, "c": 7.543}, "sites": [["Nd", "8d", 0.177, 0, 0.0215], ["U", "4c", 0.0102, 0.25, 0.5726], ["S", "4c", 0.0009, 0.25, 0.9561], ["S", "4c", 0.1856, 0.25, 0.3297], ["S", "4c", 0.2861, 0.25, 0.8026], ["S", "8d", 0.0959, 0.5411, 0.661]], "relaxed_in": "r²SCAN", "starting_structure": "a calculated one from the Materials Project", "slab": {"atoms": 96, "thickness_A": 22.6, "surface_cell": {"a": 8.15, "b": 11.92, "gamma": 90.0}}}, "ground_state": {"method": "r²SCAN", "program": "our DFT code", "energy_above_hull_meV_per_atom": 0, "magnetic_order_without_4f_moments": "ferromagnetic", "kind_of_order_is_decided_in_this_method": false}, "notes_on_the_results": {"notes": ["A calculation of the band edges in HSE06 failed.", "The values leave out spin–orbit coupling, which takes the crystal's gap from 0.25 to 0.06 eV, and can move both band edges. If it inverts the bands, the real face may have states that cross the gap.", "The remaining notes are on the crystal's structure and ground state.", "The magnetic order is undecided, since the lowest states are too close to rank with confidence.", "The gap depends on the order: in r²SCAN and on the same k-points, another state, with opposed spins and no net moment, has a gap that is 0.10 eV wider."]}, "run_times": {"this_property": ["The learned potential PET-OMat, first guess at the structure, which DFT may not use (32 atoms): 11 s on 4 vCPUs (AMD EPYC).", "The learned potential PET-OMat, screening and relaxations of candidate slabs, 3 runs (at most 96 atoms): from 68 s (1 face) to 5.3 min (14 faces) on 16 vCPUs (AMD EPYC), summing to 7.8 min.", "Our DFT code, r²SCAN relaxation in a fixed cell, 6 runs (spin-polarised, cell with vacuum): from 2.4 min (64 atoms, 4 k-points, 5 steps) to 5.8 min (96 atoms, 6 k-points, 5 steps) on 16 vCPUs (AMD EPYC), summing to 23 min.", "Our DFT code, r²SCAN single point, 12 runs (spin-polarised): from 37 s (32 atoms, 60 k-points) to 4.6 min (96 atoms, 12 k-points, cell with vacuum) on 16 vCPUs (AMD EPYC), summing to 25 min.", "Our DFT code, r²SCAN single point with band energies, 5 runs (spin-polarised): from 18 s (32 atoms, 12 k-points, bands at 1 k-point) to 9.0 min (96 atoms, 12 k-points, bands at 14 k-points, cell with vacuum) on 16 vCPUs (AMD EPYC), summing to 23 min.", "Our DFT code, HSE06 single point, 2 runs (32 atoms, 12 k-points, spin-polarised): 8.3 to 13 min each on 32 vCPUs.", "Our DFT code, PBEsol+U single point, 2 runs (32 atoms, 4 k-points, spin-polarised): 41 to 97 s each on 4 vCPUs (AMD EPYC).", "Our DFT code, PBEsol+U search for the lowest filling of the orbitals (32 atoms, 4 k-points, spin-polarised, light settings): 66 s on 4 vCPUs (AMD EPYC).", "Our DFT code, HSE06 single point, with its SCF unconverged, 4 runs (64 atoms, spin-polarised, cell with vacuum): from 8.4 min to 15 min (both of those: 4 k-points) on 32 vCPUs (AMD EPYC), summing to 49 min.", "Our DFT code, HSE06 single point, unfinished, 2 runs (64 atoms, spin-polarised, cell with vacuum): 5.0 h (6 k-points) and 5.0 h (4 k-points) on 32 vCPUs.", "Together these used 379 vCPU-hours.", "These runs were for 3 cuts of its faces together."]}}